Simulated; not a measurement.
{"formula": "Ag5GaTe6", "space_group": "C2/m", "property": "Bader charges", "method": {"name": "r²SCAN+rVV10, with Bader's analysis of the density", "program": "our DFT code", "known_error": "In our tests on over 100 crystals, our DFT code's and VASP's mean charges of an element differed by 0.01 e in the median, and by about 0.3 e at most, in perchlorates, where our DFT code's match a calculation with all the electrons."}, "notes": ["A Bader charge is not an oxidation state: in a salt it's usually smaller, and in an alloy it also counts how the atoms share the space.", "Our own script averages the atoms' charges, and gives any maximum of the density on a bond between two like atoms of a non-metal or metalloid to those atoms.", "Electrons between the atoms, as in an electride, count as an atom's unless the density has a maximum there.", "The values leave out spin–orbit coupling."], "structure": {"cell": {"a": 7.177, "b": 12.263, "c": 7.117, "beta": 110.32}, "sites": [["Ag", "2a", 0, 0, 0], ["Ag", "4g", 0, 0.3393, 0], ["Ag", "4h", 0, 0.1716, 0.5], ["Ga", "2d", 0, 0.5, 0.5], ["Te", "4i", 0.2335, 0, 0.7283], ["Te", "8j", 0.2271, 0.3372, 0.7547]], "relaxed_in": "r²SCAN+rVV10", "starting_structure": "a calculated one from the Alexandria database"}, "values": {"mean_charges_e": {"Ag": 0.18, "Ga": 0.65, "Te": -0.26}, "mean_basin_volumes_Å3": {"Ag": 19.7, "Ga": 15.6, "Te": 30.0}}, "ground_state": {"method": "r²SCAN+rVV10", "program": "our DFT code", "energy_above_hull_meV_per_atom": 67, "magnetic_order": "none"}, "run_times": {"this_property": ["Our DFT code, r²SCAN+rVV10 single point with Bader charges (12 atoms, 288 k-points): 35 s on 16 vCPUs (Intel Xeon)."]}}